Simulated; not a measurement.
{"formula": "CsI", "space_group": "Pm-3m", "property": "the band gap in LAK, TASK, mTASK or HLE17, semilocal stand-ins for a hybrid", "method": {"name": "a meta-GGA made for gaps, starting from the crystal as relaxed in r²SCAN+rVV10", "program": "VASP 6.6.1", "settings": {"functional": "mTASK"}, "run_in": "mTASK", "in_general": "Each meta-GGA is self-consistent on the ground state's structure and magnetic order, without spin–orbit coupling. In our tests against measured gaps, mean errors for s–p semiconductors and wide-gap insulators were: TASK +0.1 and −0.5 eV, mTASK +0.4 and +0.5, LAK −0.2 and −2.4, HLE17 −0.3 and −1.7, and r²SCAN −0.6 and −2.5. All were low for oxides with empty d shells, and TASK averaged −0.7 in oxides and fluorides. VASP gives the levels, and our own scripts find the band edges. Any check in GPAW calls Libxc through a wrapper of our own for LAK and HLE17, and makes some of its PAW files afresh."}, "structure": {"cell": {"a": 4.537}, "sites": [["Cs", "1a", 0, 0, 0], ["I", "1b", 0.5, 0.5, 0.5]], "relaxed_in": "r²SCAN+rVV10", "starting_structure": "a measured one from the Crystallography Open Database"}, "values": {"band_gap_in_mTASK_in_eV": 6.86, "excess_of_the_least_direct_gap_over_the_band_gap_in_mTASK_in_eV": 0.06}, "notes_on_the_results": {"notes": ["Band gap in mTASK, by VASP, on the structure that r²SCAN+rVV10 gave: 6.86 eV, indirect, from M to Γ. The least direct gap is 6.92 eV, at Γ.", "Band gap in r²SCAN+rVV10 itself, by our DFT code in the ground state: 4.53 eV, indirect, from M to Γ."]}, "run_times": {"this_calculation": ["VASP, mTASK ground state and band-edge search (2 atoms, 5×5×5 k-mesh): 37 s on 16 vCPUs (AMD EPYC)."]}}